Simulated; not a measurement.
{"formula": "SrAg3Ti4O12", "space_group": "Im-3", "property": "orbital make-up of the electronic states", "method": {"name": "r²SCAN, with Löwdin's projections of the states", "program": "our DFT code", "known_error": "In our tests on 61 crystals, our DFT code and VASP agreed within 0.05 eV on a centre and 1 point on a share nine times in ten, but another choice of orbitals often changes a share by 10 to 60% of itself, and typically moves a centre by 0.1 eV, or by 0.3 for an early metal's d and 0.7 for a metal's p."}, "notes": ["Our DFT code projects the states on free atoms' orbitals, made orthogonal by Löwdin's method, and our own script averages over energy, so counts and shares are approximate.", "A shell's centre is the mean energy of the middle 80% of its filled states, over all its element's atoms, and its marks are the means around their 10% and 90% points. Its count includes its share of the bonds, so a formally empty shell has one too.", "What a shell has below the lowest energy that is counted, as in the 2s bands of N, O and F, is left out, so its count can be short.", "Energies are from the valence-band top, and states are counted down to −12 eV. A shell may have gaps between its marks, so its centre is a mean and needn't be a level. Weight in a distant band can pull a mark far out, and the centre too.", "The shares of the highest filled and the lowest empty state are means over any states that are degenerate with them. Those within 0.3 eV can differ, since a flatter band nearby can outweigh that state.", "The rest of the states lies in shells that aren't named, such as most elements' outer s, or in no orbital, as between the atoms. Most metals' empty p shells aren't projected on, so their neighbours' counts and shares take in part of that weight.", "The empty d shell of Sr is projected on for the shares, and not for the counts.", "The d shell of Sr is wide enough to take in part of the neighbours' states, so its weight in the filled states can be too high.", "The remaining notes are on the crystal's structure and ground state.", "r²SCAN can choose the wrong magnetic order, or give one to a crystal that really has none."], "caution": "The crystal's structure or ground state is in some doubt; see the notes after the results.", "values": {"filled_shells": {"Ag 4d": {"electrons_per_atom": 9.4, "centre_eV": -3.29, "lower_mark_eV": -5.3, "upper_mark_eV": -1.3}, "Ti 3d": {"electrons_per_atom": 1.9, "centre_eV": -4.04, "lower_mark_eV": -5.5, "upper_mark_eV": -1.7}, "O 2p": {"electrons_per_atom": 5.0, "centre_eV": -3.23, "lower_mark_eV": -5.3, "upper_mark_eV": -1.2}}, "shares_within_0.3_eV_of_the_valence_band_top_percent": {"O 2p": 56, "Ag 4d": 32, "Ti 3d": 9, "the rest": 3}, "shares_within_0.3_eV_of_the_conduction_band_bottom_percent": {"Ag 4d": 40, "O 2p": 39, "Ti 3d": 18, "the rest": 3}, "shares_of_the_highest_filled_state_percent": {"O 2p": 61, "Ag 4d": 31, "Ti 3d": 5, "the rest": 2}, "shares_of_the_lowest_empty_state_percent": {"Ag 4d": 41, "Ti 3d": 28, "O 2p": 28, "the rest": 3}}, "structure": {"cell": {"a": 7.615}, "sites": [["Ag", "6b", 0, 0.5, 0.5], ["Sr", "2a", 0, 0, 0], ["Ti", "8c", 0.25, 0.25, 0.25], ["O", "24g", 0, 0.1943, 0.2906]], "relaxed_in": "r²SCAN", "starting_structure": "a calculated one from the Open Quantum Materials Database"}, "ground_state": {"method": "r²SCAN", "program": "our DFT code", "energy_above_hull_meV_per_atom": 26, "magnetic_order": "antiferromagnetic"}, "notes_on_the_results": {"notes": ["The remaining notes are on the crystal's structure and ground state.", "Without a U, the gap in r²SCAN of a compound with moments on an open d shell can be several times too narrow."]}, "run_times": {"this_property": ["Our DFT code, r²SCAN single point with density of states, 2 runs (40 atoms, 4×4×4 k-mesh, 8×8×8 k-mesh for the density of states, spin-polarised): 43 to 45 s each on 16 vCPUs (AMD EPYC).", "Of these, the runs added for the analysis of the shells (methods run: r²SCAN) used 12 vCPU-minutes.", "Of these, the runs added for the analysis of the band edges (methods run: r²SCAN) used 11 vCPU-minutes.", "A calculation may also rest on runs that weren't added for it."]}}